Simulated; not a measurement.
{"formula": "Fe3Co4", "space_group": "R-3m", "property": "electric field gradients and quadrupole couplings", "method": {"name": "r²SCAN", "program": "dft", "known_error": "In our tests on 74 crystals, none a known magnet or with a U, 83 quadrupole couplings lay typically 10% from the measured ones, but small ones can be far off, and in four salts with nearly degenerate d orbitals Fe's Mössbauer splittings were mostly 1.6 to 3 times too large."}, "notes": ["The gradients are for atoms at rest. Vzz is the tensor's principal value of largest size. A coupling is the size of eQVzz/h, for the isotope's tabulated quadrupole moment Q (Stone, IAEA, INDC(NDS)-0833, 2021). A site's number counts its element's sites in the structure's order.", "The gradients are those of the magnetic state, whose order, uneven filling of the orbitals or slight distortion can give a site a gradient or an asymmetry that the structure's symmetry forbids. Where it makes a site's atoms differ, the largest is given. An NQR line leaves out the hyperfine field of that order, which would split it.", "The remaining notes are on the crystal's structure and ground state.", "r²SCAN puts the magnetic metals Cr, Fe and Co too low in energy beside many of their compounds, so one that has been made can seem unstable, most of all where that element is among its competing phases.", "r²SCAN can give a metal moments that are too large, or that the real one lacks, and can choose the wrong order."], "caution": "Some of these results are doubtful; see the notes after them.", "values": {"sites": {"Fe1": {"Vzz_1e21_V_per_m2": 2.76, "asymmetry": 0.0}, "Fe2": {"Vzz_1e21_V_per_m2": 0.69, "asymmetry": 0.0}, "Co1": {"Vzz_1e21_V_per_m2": -1.2, "asymmetry": 0.0, "Vzz_axis": "along c (towards a neighbouring Fe)", "isotope": "59Co", "quadrupole_coupling_size_MHz": 12.2, "highest_NQR_line_MHz": 2.61}, "Co2": {"Vzz_1e21_V_per_m2": 0.09, "asymmetry": 0.0, "Vzz_axis": "along c (along its bonds to Co and Fe)", "isotope": "59Co", "quadrupole_coupling_size_MHz": 0.878, "highest_NQR_line_MHz": 0.188}}}, "structure": {"cell": {"a": 3.994, "c": 17.133}, "sites": [["Fe", "3a", 0, 0, 0], ["Fe", "6c", 0, 0, 0.2853], ["Co", "6c", 0, 0, 0.1437], ["Co", "6c", 0, 0, 0.4288]], "relaxed_in": "r²SCAN", "starting_structure": "a calculated one from the Alexandria database"}, "ground_state": {"method": "r²SCAN", "program": "dft", "energy_above_hull_meV_per_atom": 87, "magnetic_order": "ferromagnetic"}, "notes_on_the_results": {"notes": ["At Co2, a coarser mesh of k-points changes the gradient by 40%.", "By Löwdin's projections, Co1's d orbitals hold 7.71 electrons, and dxy + dx²−y² − (dxz + dyz)/2 − dz² is −0.05, with z along the axis of Vzz; Co2's d orbitals hold 7.74 electrons, and dxy + dx²−y² − (dxz + dyz)/2 − dz² is 0.00, with z along the axis of Vzz. These counts move charge from anions to cations, so they compare only between sites with like neighbours, and to about 0.03 electron. A positive imbalance makes Vzz more positive, but uneven p orbitals, which aren't counted, often outweigh it.", "At Fe1 and Fe2, a coarser mesh of k-points may change the gradient by up to a quarter, or by 0.04 × 10²¹ V/m² where it is small.", "The remaining notes are on the crystal's structure and ground state.", "The crystal lies 87 meV per atom above another structure of this formula, one from Alexandria in space group I4/mmm."]}, "run_times": {"this_property": ["r²SCAN single point with electric field gradients, 2 runs (7 atoms, spin-polarised): 20 s (2,560 k-points) and 1.8 min (5,324 k-points) on 16 vCPUs.", "r²SCAN single point (7 atoms, 1,323 k-points, spin-polarised): 2.0 min on 4 vCPUs (Intel Xeon).", "Together these used 43 vCPU-minutes."]}}